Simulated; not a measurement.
{"formula": "SrCu2O2", "space_group": "I4_1/amd", "property": "point defect", "of": {"defect": "Sr on Cu's site"}, "method": {"name": "r²SCAN supercell at one k-point, searched from several starting structures in PBEsol, corrected for its size, and set against HSE06's band edges", "program": "VASP 6.6.1, with our DFT code for the band edges and the permittivity, and pydefect 0.10.1 for the correction", "known_error": "This sort of defect wasn't checked systematically, but donors' levels deeper than 0.1 eV were 0.4 eV from measured ones on average, and anion vacancies' 0.6 eV; formation energies were 0.5 eV off for Schottky and Frenkel pairs, nearly all in halides, and a like calculation of neutral oxygen vacancies was 0.8 eV off."}, "notes": ["Charges from +1 to −1 were calculated, in a supercell of 50 atoms whose images lie 9.8 Å apart. There, at one mean-value k-point, away from Γ, VASP relaxed seven defect structures with PBEsol, and then, with r²SCAN, the best at each charge that the defect held. A relaxation stops, often at its first step in the second functional, once it is predicted to gain under 4 meV more in the first or 8 meV in the second, and that gain is counted. One that runs out of steps may have up to 50 meV left. The size correction (after Kumagai and Oba) uses a static permittivity of 8.8 to 15.9 by axis.", "O₂ is taken as no richer than at 1000 K and 1 bar, and all else is at 0 K.", "This Sr has its usual valence at a charge of +1, so at −1 the last electrons may be trapped on the host's atoms beside it. Only the nearest neighbours are listed, so longer bonds may be left out. HSE06 often makes so wide a gap too narrow, by a few tenths of an eV or, in the widest, by over 2 eV, so levels may lie further from one edge or both than is given, and one just inside the true gap may be missed. The edges' error also passes into the formation energies of charged states, and of those with a shallow or localised carrier.", "The remaining notes are on the crystal's structure and ground state.", "r²SCAN binds monovalent Cu in oxides too weakly against divalent Cu and the metal, by about 0.1 eV for each Cu atom in our test against measurement. So it makes Cu₂O unstable against CuO and Cu, though the real one is stable.", "r²SCAN puts Cu's and Ag's filled d levels too high, so such a compound's gap is typically 0.8 to 1.5 eV too narrow, and can close."], "values": {"host_band_gap_eV": 3.19, "stable_charges": [1, -1], "further_charges_may_be_stable": true, "transition_levels": [{"charges": "+1/-1", "above_valence_band_eV": 2.82, "below_conduction_band_eV": 0.37}], "formation_energy_with_fermi_level_at_valence_band_top_eV": {"+1": 0.44, "0": 3.28, "-1": 6.08}, "formation_energy_with_fermi_level_in_mid_gap_eV": 2.04, "growth_for_these_energies": {"favours_the_defect": "most", "chemical_potentials_from_elements_at_0_K_eV": {"Sr": -4.52, "Cu": 0.0}, "in_equilibrium_with": ["the phases into which the crystal would decompose, in its place", "elemental Cu", "solid Sr₂CuO₃ from the Materials Project"]}, "opposite_growth": {"chemical_potentials_from_elements_at_0_K_eV": {"Sr": -4.68, "Cu": 0.0}, "in_equilibrium_with": ["the phases into which the crystal would decompose, in its place", "elemental Cu", "solid CuO from the Materials Project"], "adds_to_formation_energy_eV": 0.16}, "capture_of_a_carrier": {"charge_before": -1, "captures": "hole", "zero_phonon_line_eV": 2.8, "relaxation_energy_eV": 0.22, "mean_phonon_energy_meV": null, "huang_rhys_factor": null, "classical_barrier_to_nonradiative_capture_eV": null, "emission_peak_if_radiative_eV": 2.58, "emission_width_at_300_K_eV": 0.25}}, "structure": {"origin_choice": 2, "cell": {"a": 5.459, "c": 9.795}, "sites": [["Sr", "4a", 0, 0.75, 0.125], ["Cu", "8d", 0, 0, 0.5], ["O", "8e", 0, 0.25, 0.1251]], "relaxed_in": "r²SCAN", "starting_structure": "a calculated one from the Materials Project"}, "ground_state": {"method": "r²SCAN", "program": "our DFT code", "energy_above_hull_meV_per_atom": 29, "magnetic_order": "none"}, "notes_on_the_results": {"notes": ["Aligned by the mean electrostatic potential, HSE06's valence-band top lies 0.92 eV below r²SCAN's, and its conduction-band bottom 0.12 eV above r²SCAN's, whose gap is 2.15 eV with the supercell's settings. Unless it is said below, a deep level stays put while those edges move, so its depth changes by that edge's shift.", "The level (+1/−1) takes more than one electron at once, but there the charge 0 lies 0.02 eV higher, so near that a negative U isn't shown.", "At a charge of +1, it has 6 O at 2.39 to 2.79 Å and 3 Cu at 2.82 to 2.86 Å, where Cu had 2 O at 1.83 Å and 1 Cu at 2.73 Å, and lies 1.5 Å off the site, and 3 Cu atoms have moved 0.9 Å away from the defect's site. At a charge of −1, it has 6 O at 2.42 to 2.65 Å and 3 Cu at 2.86 to 2.93 Å, where Cu had 2 O at 1.83 Å and 3 Cu at 2.73 to 3.12 Å, and lies 1.6 Å off the site, and 3 Cu atoms have moved 1.0 Å away from the defect's site.", "These energies put the crystal 29 meV per atom above its competing phases of other formulas, which is within the functional's error, so it is taken as level with them, which narrows the chemical potentials' range or fixes them.", "At a charge of −1 the defect can capture a hole from the valence-band top, which frees 2.80 eV. The atoms then move, by 1.7 amu^½ Å in mass-weighted distance, and give 0.22 eV to phonons, so the emission peaks at 2.58 eV. Of that relaxation, 0.14 eV is the correction for the cell's size, mostly for the ions' polarisation beyond it. The motion and its forces are only those within the cell. They relax too little within the cell for the phonons' energy to be told from noise, but by a classical estimate the band is 0.25 eV wide at half its height at 300 K. As it came, that energy is 45 meV, for a Huang–Rhys factor of 4.9, which is only for information. The two states' parabolas cross 7.7 eV up, which is the classical barrier to capture without light. Any error in HSE06's gap passes into these energies. This capture is at the level (0/−1), 2.80 eV above the valence-band top and 0.39 eV below the conduction-band bottom. That isn't among the levels above, since the state at a charge of 0 misses being stable by 0.02 eV where it comes nearest. In that state, with one unpaired electron, it has 6 O at 2.41 to 2.72 Å and 3 Cu at 2.85 to 2.89 Å, where Cu had 2 O at 1.83 Å and 1 Cu at 2.73 Å, and lies 1.6 Å off the site, and 3 Cu atoms have moved 0.9 to 1.0 Å away from the defect's site. With so little relaxation the barrier can't be told from noise either. In our tests in GaN, this method's emission peaks were 0.15 to 0.9 eV too low."]}, "run_times": {"this_property": ["Our DFT code, r²SCAN single point (10 atoms, 75 k-points): 5 s on 4 vCPUs (Intel Xeon Platinum 8488C).", "Our DFT code, HSE06 single point (10 atoms, 75 k-points): 12 s on 16 vCPUs (AMD EPYC).", "Our DFT code, r²SCAN single point with band energies (10 atoms, 147 k-points, bands at 4 k-points): 7 s on 4 vCPUs (AMD EPYC).", "Our DFT code, r²SCAN DFPT Γ-point phonons, permittivity and Born charges with their ground state (10 atoms, 5×5×5 k-mesh, further k-points of its own for the field's response): 24 s on 16 vCPUs (AMD EPYC).", "pydefect, finite-size charge corrections, 9 runs: 2 to 3 s each on 4 vCPUs, summing to 23 s.", "Its runs, timed or not, include those on the perfect crystal, and any on an element, but not those behind its hull of competing phases."]}}